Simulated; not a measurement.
{"formula": "C8H8N6O12", "space_group": "P-1", "property": "electric field gradients and quadrupole couplings", "method": {"name": "r²SCAN+rVV10", "program": "dft", "known_error": "In our tests on 74 crystals, 83 quadrupole couplings of various elements lay typically 10% from the measured ones, and within 25% four times in five, though small ones can be far off."}, "notes": ["The gradients are for atoms at rest. Vzz is the tensor's principal value of largest size. A coupling is the size of eQVzz/h, for the isotope's tabulated quadrupole moment Q (Stone, IAEA, INDC(NDS)-0833, 2021). A site's number counts its element's sites in the structure's order.", "Our tests had no ²H, and no ¹⁴N in a molecule. Where water or a CH₃, NH₃ or NH₄ group turns, a measured coupling is an average, and can be far smaller.", "The remaining notes are on the crystal's structure and ground state.", "In a crystal of molecules, the gap in r²SCAN+rVV10 was typically 35 to 45% narrower than by G₀W₀ in our tests."], "caution": "Some of these results are doubtful; see the notes after them.", "values": {"sites": {"C1": {"Vzz_1e21_V_per_m2": -1.89, "asymmetry": 0.09}, "C2": {"Vzz_1e21_V_per_m2": -3.51, "asymmetry": 0.75}, "C3": {"Vzz_1e21_V_per_m2": -2.25, "asymmetry": 0.07}, "C4": {"Vzz_1e21_V_per_m2": -4.07, "asymmetry": 0.74}, "C5": {"Vzz_1e21_V_per_m2": -4.31, "asymmetry": 0.76}, "C6": {"Vzz_1e21_V_per_m2": 1.34, "asymmetry": 0.37}, "C7": {"Vzz_1e21_V_per_m2": -4.34, "asymmetry": 0.71}, "C8": {"Vzz_1e21_V_per_m2": 1.29, "asymmetry": 0.3}, "H1": {"Vzz_1e21_V_per_m2": 2.6, "asymmetry": 0.03, "isotope": "2H", "quadrupole_coupling_size_MHz": 0.18, "highest_NQR_line_MHz": 0.136}, "H2": {"Vzz_1e21_V_per_m2": 2.57, "asymmetry": 0.03, "isotope": "2H", "quadrupole_coupling_size_MHz": 0.178, "highest_NQR_line_MHz": 0.135}, "H3": {"Vzz_1e21_V_per_m2": 2.83, "asymmetry": 0.03, "isotope": "2H", "quadrupole_coupling_size_MHz": 0.196, "highest_NQR_line_MHz": 0.148}, "H4": {"Vzz_1e21_V_per_m2": 2.69, "asymmetry": 0.04, "isotope": "2H", "quadrupole_coupling_size_MHz": 0.186, "highest_NQR_line_MHz": 0.141}, "H5": {"Vzz_1e21_V_per_m2": 2.71, "asymmetry": 0.04, "isotope": "2H", "quadrupole_coupling_size_MHz": 0.187, "highest_NQR_line_MHz": 0.142}, "H6": {"Vzz_1e21_V_per_m2": 2.81, "asymmetry": 0.03, "isotope": "2H", "quadrupole_coupling_size_MHz": 0.194, "highest_NQR_line_MHz": 0.147}, "H7": {"Vzz_1e21_V_per_m2": 2.86, "asymmetry": 0.04, "isotope": "2H", "quadrupole_coupling_size_MHz": 0.198, "highest_NQR_line_MHz": 0.15}, "H8": {"Vzz_1e21_V_per_m2": 2.82, "asymmetry": 0.04, "isotope": "2H", "quadrupole_coupling_size_MHz": 0.195, "highest_NQR_line_MHz": 0.148}, "O1": {"Vzz_1e21_V_per_m2": -22.0, "asymmetry": 0.55, "isotope": "17O", "quadrupole_coupling_size_MHz": 13.6, "highest_NQR_line_MHz": 3.89}, "O2": {"Vzz_1e21_V_per_m2": -21.7, "asymmetry": 0.65, "isotope": "17O", "quadrupole_coupling_size_MHz": 13.4, "highest_NQR_line_MHz": 3.77}, "O3": {"Vzz_1e21_V_per_m2": -22.1, "asymmetry": 0.59, "isotope": "17O", "quadrupole_coupling_size_MHz": 13.7, "highest_NQR_line_MHz": 3.87}, "O4": {"Vzz_1e21_V_per_m2": 16.3, "asymmetry": 0.45, "isotope": "17O", "quadrupole_coupling_size_MHz": 10.1, "highest_NQR_line_MHz": 2.93}, "O5": {"Vzz_1e21_V_per_m2": -21.6, "asymmetry": 0.6, "isotope": "17O", "quadrupole_coupling_size_MHz": 13.4, "highest_NQR_line_MHz": 3.77}, "O6": {"Vzz_1e21_V_per_m2": -22.6, "asymmetry": 0.53, "isotope": "17O", "quadrupole_coupling_size_MHz": 14.0, "highest_NQR_line_MHz": 4.0}, "O7": {"Vzz_1e21_V_per_m2": -14.5, "asymmetry": 0.05, "isotope": "17O", "quadrupole_coupling_size_MHz": 9.01, "highest_NQR_line_MHz": 2.7}, "O8": {"Vzz_1e21_V_per_m2": 20.3, "asymmetry": 0.96, "isotope": "17O", "quadrupole_coupling_size_MHz": 12.6, "highest_NQR_line_MHz": 3.35}, "O9": {"Vzz_1e21_V_per_m2": 16.7, "asymmetry": 0.44, "isotope": "17O", "quadrupole_coupling_size_MHz": 10.3, "highest_NQR_line_MHz": 3.0}, "O10": {"Vzz_1e21_V_per_m2": -22.0, "asymmetry": 0.56, "isotope": "17O", "quadrupole_coupling_size_MHz": 13.6, "highest_NQR_line_MHz": 3.87}, "O11": {"Vzz_1e21_V_per_m2": -14.5, "asymmetry": 0.08, "isotope": "17O", "quadrupole_coupling_size_MHz": 8.99, "highest_NQR_line_MHz": 2.69}, "O12": {"Vzz_1e21_V_per_m2": -21.4, "asymmetry": 0.81, "isotope": "17O", "quadrupole_coupling_size_MHz": 13.3, "highest_NQR_line_MHz": 3.62}, "N1": {"Vzz_1e21_V_per_m2": -0.64, "asymmetry": 0.94, "Vzz_axis": "at 60° to its shortest bond (to O)", "isotope": "14N", "quadrupole_coupling_size_MHz": 0.316, "highest_NQR_line_MHz": 0.311}, "N2": {"Vzz_1e21_V_per_m2": -7.85, "asymmetry": 0.07, "Vzz_axis": "at 48° to its shortest bond (to C)", "isotope": "14N", "quadrupole_coupling_size_MHz": 3.88, "highest_NQR_line_MHz": 2.98}, "N3": {"Vzz_1e21_V_per_m2": 0.7, "asymmetry": 0.15, "Vzz_axis": "at 26° to its shortest bond (to O)", "isotope": "14N", "quadrupole_coupling_size_MHz": 0.346, "highest_NQR_line_MHz": 0.272}, "N4": {"Vzz_1e21_V_per_m2": -11.5, "asymmetry": 0.51, "Vzz_axis": "at 88° to its shortest bond (to N)", "isotope": "14N", "quadrupole_coupling_size_MHz": 5.68, "highest_NQR_line_MHz": 4.99}, "N5": {"Vzz_1e21_V_per_m2": 0.52, "asymmetry": 0.34, "Vzz_axis": "at 24° to its shortest bond (to O)", "isotope": "14N", "quadrupole_coupling_size_MHz": 0.257, "highest_NQR_line_MHz": 0.215}, "N6": {"Vzz_1e21_V_per_m2": 2.05, "asymmetry": 0.5, "Vzz_axis": "at 67° to its shortest bond (to O)", "isotope": "14N", "quadrupole_coupling_size_MHz": 1.01, "highest_NQR_line_MHz": 0.884}}}, "structure": {"cell": {"a": 8.611, "b": 8.557, "c": 10.366, "alpha": 84.68, "beta": 88.95, "gamma": 71.36}, "sites": [["C", "2i", 0.0027, 0.1442, 0.2676], ["C", "2i", 0.0137, 0.7141, 0.2851], ["C", "2i", 0.0301, 0.0167, 0.735], ["C", "2i", 0.1625, 0.2076, 0.7686], ["C", "2i", 0.2394, 0.4942, 0.2206], ["C", "2i", 0.3424, 0.4336, 0.1078], ["C", "2i", 0.3819, 0.3068, 0.7017], ["C", "2i", 0.4987, 0.3015, 0.5939], ["H", "2i", 0.0209, 0.6275, 0.3703], ["H", "2i", 0.1838, 0.2555, 0.8581], ["H", "2i", 0.2778, 0.4812, 0.0163], ["H", "2i", 0.4487, 0.4769, 0.1109], ["H", "2i", 0.4304, 0.3721, 0.5082], ["H", "2i", 0.3868, 0.2988, 0.117], ["H", "2i", 0.4075, 0.647, 0.3802], ["H", "2i", 0.4465, 0.8252, 0.4312], ["O", "2i", 0.005, 0.3625, 0.1106], ["O", "2i", 0.0771, 0.1108, 0.0547], ["O", "2i", 0.0852, 0.608, 0.6356], ["O", "2i", 0.1142, 0.6363, 0.1846], ["O", "2i", 0.1649, 0.0941, 0.4556], ["O", "2i", 0.2441, 0.7616, 0.6226], ["O", "2i", 0.2597, 0.4332, 0.3312], ["O", "2i", 0.2686, 0.7827, 0.8893], ["O", "2i", 0.2792, 0.2192, 0.6748], ["O", "2i", 0.2902, 0.0863, 0.2712], ["O", "2i", 0.3702, 0.3777, 0.7983], ["O", "2i", 0.392, 0.966, 0.9103], ["N", "2i", 0.0277, 0.2161, 0.1298], ["N", "2i", 0.0725, 0.8498, 0.3151], ["N", "2i", 0.1225, 0.7282, 0.6567], ["N", "2i", 0.1687, 0.0352, 0.7897], ["N", "2i", 0.1719, 0.1053, 0.3392], ["N", "2i", 0.285, 0.9198, 0.8693]], "relaxed_in": "r²SCAN+rVV10", "starting_structure": "a measured one from the Crystallography Open Database"}, "ground_state": {"method": "r²SCAN+rVV10", "program": "dft", "energy_above_hull_meV_per_atom": 628, "magnetic_order": "none"}, "notes_on_the_results": {"notes": ["By Löwdin's projections, N2's p orbital along the axis of Vzz holds 1.56 electrons, and the two across it 1.14 each on average; N4's p orbital along the axis of Vzz holds 1.59 electrons, and the two across it 1.12 each on average; N6's p orbital along the axis of Vzz holds 1.03 electrons, and the two across it 1.08 each on average. These counts move charge from anions to cations, so they compare only between sites with like neighbours, and to about 0.03 electron. In our tests such counts followed large changes of a gradient, but not always those of about 10%.", "Where the asymmetry is near 1, Vzz's sign and axis say little.", "The remaining notes are on the crystal's structure and ground state.", "Its volume ends 7% smaller than in the measured structure from which it began. The calculation leaves out thermal and zero-point expansion."]}, "run_times": {"this_property": ["r²SCAN+rVV10 single point with electric field gradients (68 atoms, 64 k-points): 74 s on 16 vCPUs (Intel Xeon).", "r²SCAN+rVV10 single point (68 atoms, 64 k-points): 90 s on 16 vCPUs (Intel Xeon).", "Together these used 44 vCPU-minutes."]}}